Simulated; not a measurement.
{"formula": "Sr2Ru3O8", "space_group": "C2/m", "property": "surface energy and band edges", "of": {"face": "(1 0 0)", "termination": "Sr, with 4 O at 1.31 Å beneath it as cut"}, "method": {"name": "r²SCAN on a slab, with HSE06 for the band edges that are marked so", "program": "dft", "known_error": "Magnets with a gap are untested, and on ten faces of other crystals ionisation energies were on average 0.8 eV too low in r²SCAN and 0.4 eV off in HSE06, and up to 1.7 and 1.1 too low."}, "notes": ["The slab was started in the crystal's magnetic order, and no other was tried at the face.", "The moments are sizes, for each element's outermost atoms, however deep those lie. Each is within a sphere whose radius is about 0.4 of its atom's shortest bond, so a change in that bond at the face changes the value by that alone.", "The cut breaks 17.9 Sr–O (2.49 to 2.61 Å) bonds per nm², for the two new faces together.", "The slab's atoms weren't shaken in DFT, so any distortion that orders the orbitals at the face may have been missed. In our tests with a U on six faces whose ions have a choice of orbitals, shaking lowered two surface energies, by 12 and 23%.", "The slab is bare and stoichiometric. A learned potential (PET-OMat) chose its cut and starting positions, from which r²SCAN relaxed it, with its middle held. A reconstruction may have been missed.", "The remaining notes are on the crystal's structure and ground state.", "r²SCAN can choose the wrong magnetic order, or give one to a crystal that really has none."], "caution": "Some of these results are doubtful; see the notes after them.", "structure": {"cell": {"a": 11.507, "b": 6.345, "c": 5.272, "beta": 110.9}, "sites": [["Sr", "4i", 0.2804, 0, 0.8296], ["Ru", "2a", 0, 0, 0], ["Ru", "4h", 0, 0.2569, 0.5], ["O", "4i", 0.0929, 0, 0.4059], ["O", "4i", 0.3993, 0, 0.529], ["O", "8j", 0.0982, 0.2154, 0.8869]], "relaxed_in": "r²SCAN", "starting_structure": "a calculated one, made by putting other elements into a structure from the Materials Project or the Crystallography Open Database and relaxing it with the learned potential PET-OMat", "slab": {"atoms": 78, "thickness_A": 16.1, "surface_cell": {"a": 5.27, "b": 12.69, "gamma": 90.0}}}, "values": {"surface_energy_J_per_m2": 0.91, "ionisation_energy_eV": 1.78, "electron_affinity_eV": 1.28, "ionisation_energy_hse06_eV": 2.79, "electron_affinity_hse06_eV": 0.89, "gap_at_face_eV": 0.5, "tensile_surface_stress_averaged_over_directions_N_per_m": -0.7, "outer_atoms_move_out_from_slab_middle_A": {"Sr": -0.41}, "moment_within_spheres_of_topmost_atoms_μB": {"Ru": 1.03}, "their_moment_within_spheres_in_the_crystal_μB": {"Ru": 1.05}}, "ground_state": {"method": "r²SCAN", "program": "dft", "energy_above_hull_meV_per_atom": 39, "magnetic_order": "antiferromagnetic"}, "notes_on_the_results": {"notes": ["The ionisation energy lies outside the usual range, so it may be wrong.", "The remaining notes are on the crystal's structure and ground state.", "Without a U, the gap in r²SCAN of a compound with moments on an open d shell can be several times too narrow.", "The ground state leaves out spin–orbit coupling, which is strong on Ru, and can change or remove the moments, and with them the order and any gap."]}, "run_times": {"this_property": ["The learned potential PET-OMat, first guess at the structure, which DFT may not use (26 atoms): 12 s on 4 vCPUs (AMD EPYC).", "The learned potential PET-OMat, screening and relaxations of candidate slabs, 4 runs: from 85 s (at most 96 atoms, 1 face) to 9.3 min (at most 200 atoms, 9 faces) on 16 vCPUs (AMD EPYC), summing to 17 min.", "r²SCAN relaxation in a fixed cell, 3 runs (spin-polarised, cell with vacuum): from 83 s (26 atoms, 20 k-points, 8 steps) to 6.0 min (104 atoms, 6 k-points, 15 steps) on 16 vCPUs (AMD EPYC), summing to 9.6 min.", "r²SCAN relaxation in a fixed cell (52 atoms, 10 k-points, spin-polarised, cell with vacuum, 6 steps): 5 s on one H100 GPU.", "r²SCAN single point, 5 runs (spin-polarised): from 35 s (26 atoms, 126 k-points) to 2.4 min (26 atoms, 99 k-points, cell with vacuum) on 16 vCPUs (AMD EPYC), summing to 8.3 min.", "r²SCAN single point (26 atoms, 99 k-points, spin-polarised): 1.8 min on 4 vCPUs (Intel Xeon 6975P-C).", "r²SCAN relaxation in a fixed cell, 3 runs (spin-polarised, cell with vacuum): from 2.1 min (78 atoms, 10 k-points, 5 steps) to 6.1 min (156 atoms, 6 k-points, 5 steps) on 16 vCPUs (AMD EPYC), summing to 12 min.", "r²SCAN single point, 6 runs (spin-polarised, cell with vacuum): from 39 s (26 atoms, 16 k-points) to 6.1 min (52 atoms, 99 k-points) on 16 vCPUs (AMD EPYC), summing to 15 min.", "r²SCAN single point with band energies, 5 runs (spin-polarised): from 11 s (26 atoms, 24 k-points, bands at 1 k-point) to 7.7 min (156 atoms, 9 k-points, bands at 14 k-points, cell with vacuum) on 16 vCPUs (AMD EPYC), summing to 18 min.", "HSE06 single point with band energies (26 atoms, 24 k-points, bands at 6 k-points, spin-polarised): 83 s on 16 vCPUs (AMD EPYC).", "HSE06 single point, 3 runs (spin-polarised, cell with vacuum): from 3.2 min (26 atoms, 16 k-points) to 17 min (104 atoms, 4 k-points) on 16 vCPUs (AMD EPYC), summing to 29 min.", "Together these used 30 vCPU-hours and 5 s of an H100.", "These runs were for 3 cuts of its faces together."]}}